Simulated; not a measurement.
{"formula": "CsHSO4", "space_group": "P2_1/c", "property": "spin–orbit splittings at the band edges", "method": {"name": "r²SCAN with spin–orbit coupling", "program": "dft", "known_error": "In our tests on 11 semiconductors with no atom heavier than tellurium, r²SCAN's split-off energies were typically 5% under the measured ones (in Carrier and Wei, arXiv:cond-mat/0403409), while its gaps are usually too narrow, and its spin splittings have had only one test against measurement (Sakano et al., arXiv:1205.3005)."}, "notes": ["The bands, and so the gap, were made self-consistent with spin–orbit coupling, with no atom moved.", "The crystal has an inversion, which with time reversal keeps every level twofold, so no band's spins are split.", "Coordinates of k are in the reciprocal axes of the conventional cell.", "The remaining notes are on the crystal's structure and ground state.", "The gap in r²SCAN is typically 20 to 30% too narrow, by our tests."], "values": {"r²SCAN_gap_without_the_coupling_eV": 6.35, "r²SCAN_gap_with_the_coupling_eV": 6.35, "valence_top_at": "near k = (0.17, 0, 0)", "conduction_bottom_at": "Γ", "valence_spin_splitting_meV": 0, "valence_spin_splitting_coefficient_α_eV_Å": 0, "conduction_spin_splitting_meV": 0, "conduction_spin_splitting_coefficient_α_eV_Å": 0}, "structure": {"cell": {"a": 8.188, "b": 5.8, "c": 11.077, "beta": 119.08}, "sites": [["Cs", "4e", 0.2144, 0.2416, 0.3466], ["H", "4e", 0.4664, 0.5096, 0.7169], ["S", "4e", 0.2556, 0.7336, 0.1022], ["O", "4e", 0.1076, 0.7376, 0.9604], ["O", "4e", 0.1972, 0.746, 0.2068], ["O", "4e", 0.3716, 0.539, 0.6167], ["O", "4e", 0.3871, 0.5402, 0.1291]], "relaxed_in": "r²SCAN", "starting_structure": "a calculated one from the Materials Project"}, "ground_state": {"method": "r²SCAN", "program": "dft", "energy_above_hull_meV_per_atom": 0, "magnetic_order": "none"}, "notes_on_the_results": {"notes": ["Without the coupling, neither edge is a threefold level that lies clear of the other bands, so no split-off energy is given."]}, "run_times": {"this_property": ["r²SCAN+SOC single point with band energies (28 atoms, 24 k-points, with a search for the band edges over many further k-points): 21 s on 16 vCPUs (AMD EPYC)."]}}